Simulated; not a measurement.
{"formula": "FePd13", "space_group": "C2/m", "property": "electric field gradients and quadrupole couplings", "method": {"name": "r²SCAN", "program": "our DFT code", "known_error": "In our tests on 74 crystals, none a known magnet or with a U, 83 quadrupole couplings lay typically 10% from the measured ones, but small ones can be far off, and in four salts with nearly degenerate d orbitals Fe's Mössbauer splittings were mostly 1.6 to 3 times too large."}, "notes": ["The gradients are for atoms at rest. Vzz is the tensor's principal value of largest size. A coupling is the size of eQVzz/h, for the isotope's tabulated quadrupole moment Q (Stone, IAEA, INDC(NDS)-0833, 2021). A site's number counts its element's sites in the structure's order.", "The gradients are those of the magnetic state, whose order, uneven filling of the orbitals or slight distortion can give a site a gradient or an asymmetry that the structure's symmetry forbids. Where it makes a site's atoms differ, the largest is given. An NQR line leaves out the hyperfine field of that order, which would split it.", "The remaining notes are on the crystal's structure and ground state.", "r²SCAN puts the magnetic metals Cr, Fe and Co too low in energy beside many of their compounds, so one that has been made can seem unstable, most of all where that element is among its competing phases.", "r²SCAN can give a metal moments that are too large, or that the real one lacks, and can choose the wrong order."], "caution": "Some of these results are doubtful; see the notes after them.", "values": {"sites": {"Fe": {"Vzz_1e21_V_per_m2": 2.26, "asymmetry": 0.76}, "Pd1": {"Vzz_1e21_V_per_m2": 2.89, "asymmetry": 0.59, "Vzz_axis": "along c (towards a neighbouring Fe)", "isotope": "105Pd", "quadrupole_coupling_size_MHz": 46.1, "highest_NQR_line_MHz": 13.1}, "Pd2": {"Vzz_1e21_V_per_m2": -2.03, "asymmetry": 0.98, "isotope": "105Pd", "quadrupole_coupling_size_MHz": 32.3, "highest_NQR_line_MHz": 8.59}, "Pd3": {"Vzz_1e21_V_per_m2": -0.28, "asymmetry": 0.15, "Vzz_axis": "at 59° to its shortest bond (to Pd)", "isotope": "105Pd", "quadrupole_coupling_size_MHz": 4.54, "highest_NQR_line_MHz": 1.36}, "Pd4": {"Vzz_1e21_V_per_m2": 2.18, "asymmetry": 0.41, "Vzz_axis": "at 15° to its shortest bond (to Pd)", "isotope": "105Pd", "quadrupole_coupling_size_MHz": 34.9, "highest_NQR_line_MHz": 10.1}, "Pd5": {"Vzz_1e21_V_per_m2": 1.52, "asymmetry": 0.64, "Vzz_axis": "towards a neighbouring Fe", "isotope": "105Pd", "quadrupole_coupling_size_MHz": 24.3, "highest_NQR_line_MHz": 6.81}}}, "structure": {"cell": {"a": 10.745, "b": 7.626, "c": 5.309, "beta": 101.93}, "sites": [["Fe", "2a", 0, 0, 0], ["Pd", "2c", 0, 0, 0.5], ["Pd", "4i", 0.2263, 0, 0.8768], ["Pd", "4i", 0.3877, 0, 0.5738], ["Pd", "8j", 0.0797, 0.2993, 0.8204], ["Pd", "8j", 0.176, 0.1768, 0.2985]], "relaxed_in": "r²SCAN", "starting_structure": "a calculated one from the Open Quantum Materials Database"}, "ground_state": {"method": "r²SCAN", "program": "our DFT code", "energy_above_hull_meV_per_atom": 100, "magnetic_order": "ferromagnetic"}, "notes_on_the_results": {"notes": ["At Pd3, a coarser mesh of k-points changes the gradient by 12%.", "By Löwdin's projections, Pd1's d orbitals hold 9.33 electrons, and dxy + dx²−y² − (dxz + dyz)/2 − dz² is +0.07, with z along the axis of Vzz; Pd2's d orbitals hold 9.32 electrons, and dxy + dx²−y² − (dxz + dyz)/2 − dz² is −0.05, with z along the axis of Vzz; Pd4's d orbitals hold 9.32 electrons, and dxy + dx²−y² − (dxz + dyz)/2 − dz² is +0.09, with z along the axis of Vzz. These counts move charge from anions to cations, so they compare only between sites with like neighbours, and to about 0.03 electron. A positive imbalance makes Vzz more positive, but uneven p orbitals, which aren't counted, often outweigh it.", "The gradient at Pd1, Pd2, Pd3, Pd4 and Pd5 is what is left of large parts that cancel. In our repeats of gradients over 0.3 × 10²¹ V/m² that passed our other checks, our DFT code's and VASP's sizes differed by over a quarter at 3 of 36 sites of Pd and 12 of 55 of Pt.", "At Fe, a coarser mesh of k-points may change the gradient by up to a quarter, or by 0.04 × 10²¹ V/m² where it is small.", "Where the asymmetry is near 1, Vzz's sign and axis say little."]}, "run_times": {"this_property": ["Our DFT code, r²SCAN single point with electric field gradients, 2 runs (14 atoms, spin-polarised): 71 s (448 k-points) and 2.5 min (972 k-points) on 16 vCPUs (AMD EPYC).", "Our DFT code, r²SCAN single point (14 atoms, 448 k-points, spin-polarised): 82 s on 16 vCPUs (AMD EPYC).", "Together these used 81 vCPU-minutes."]}}